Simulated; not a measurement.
{"formula": "Cs2LaTa6O3Br15", "space_group": "P-31c", "property": "orbital make-up of the electronic states", "method": {"name": "r²SCAN+rVV10, with Löwdin's projections of the states", "program": "our DFT code", "known_error": "In our tests on 61 crystals, our DFT code and VASP agreed within 0.05 eV on a centre and 1 point on a share nine times in ten, but another choice of orbitals often changes a share by 10 to 60% of itself, and typically moves a centre by 0.1 eV, or by 0.3 for an early metal's d and 0.7 for a metal's p."}, "notes": ["Our DFT code projects the states on free atoms' orbitals, made orthogonal by Löwdin's method, and our own script averages over energy, so counts and shares are approximate.", "A shell's centre is the mean energy of the middle 80% of its filled states, over all its element's atoms, and its marks are the means around their 10% and 90% points. Its count includes its share of the bonds, so a formally empty shell has one too.", "What a shell has below the lowest energy that is counted, as in the 2s bands of N, O and F, is left out, so its count can be short.", "Energies are from the valence-band top, and states are counted down to −12 eV, or −17 for Cs 5p. A shell may have gaps between its marks, so its centre is a mean and needn't be a level. Weight in a distant band can pull a mark far out, and the centre too.", "The shares of the highest filled and the lowest empty state are means over any states that are degenerate with them. Those within 0.3 eV can differ, since a flatter band nearby can outweigh that state.", "The rest of the states lies in shells that aren't named, such as most elements' outer s, or in no orbital, as between the atoms. Most metals' empty p shells aren't projected on, so their neighbours' counts and shares take in part of that weight.", "The empty d shell of Cs isn't projected on, so the other atoms' shares take in part of that weight.", "The d shell of La is wide enough to take in part of the neighbours' states, so its weight in the filled states can be too high.", "The f shell of La is empty in the free atom, so its count is mixed in from other states, and its weight in the filled states depends much on the projection.", "r²SCAN puts the empty f levels of La too low, so their share of the lowest empty states can be too high.", "These states are calculated without spin–orbit coupling, which would split Br 4p, Cs 5p and Ta 5d.", "The remaining notes are on the crystal's structure and ground state.", "The gap of a halide in r²SCAN+rVV10 is typically 25 to 35% too narrow, by our tests.", "With spin–orbit coupling a gap in r²SCAN+rVV10 is usually too narrow, so it needn't be nearer the real one than the gap without."], "caution": "The crystal's structure or ground state is in some doubt; see the notes after the results.", "values": {"filled_shells": {"Cs 5p": {"electrons_per_atom": 6.0, "centre_eV": -7.96, "lower_mark_eV": -8.0, "upper_mark_eV": -7.7}, "La 5d": {"electrons_per_atom": 1.1, "centre_eV": -3.68, "lower_mark_eV": -5.7, "upper_mark_eV": -1.7}, "La 4f": {"electrons_per_atom": 0.2, "centre_eV": -2.95, "lower_mark_eV": -5.6, "upper_mark_eV": -1.0}, "Ta 5d": {"electrons_per_atom": 3.4, "centre_eV": -2.3, "lower_mark_eV": -5.5, "upper_mark_eV": -0.1}, "O 2p": {"electrons_per_atom": 4.7, "centre_eV": -4.7, "lower_mark_eV": -5.8, "upper_mark_eV": -2.4}, "Br 4p": {"electrons_per_atom": 5.3, "centre_eV": -3.09, "lower_mark_eV": -5.1, "upper_mark_eV": -1.6}}, "shares_within_0.3_eV_of_the_valence_band_top_percent": {"Ta 5d": 74, "Br 4p": 14, "O 2p": 4, "La 5d": 1, "the rest": 7}, "shares_within_0.3_eV_of_the_conduction_band_bottom_percent": {"Ta 5d": 57, "Br 4p": 16, "O 2p": 14, "La 4f": 3, "La 5d": 3, "the rest": 6}, "shares_of_the_highest_filled_state_percent": {"Ta 5d": 74, "Br 4p": 15, "O 2p": 4, "La 5d": 1, "the rest": 7}, "shares_of_the_lowest_empty_state_percent": {"Ta 5d": 58, "O 2p": 15, "Br 4p": 14, "La 4f": 5, "the rest": 8}}, "structure": {"cell": {"a": 9.525, "c": 17.85}, "sites": [["Cs", "4f", "1/3", "2/3", 0.5492], ["La", "2c", "1/3", "2/3", 0.25], ["Ta", "12i", 0.0164, 0.1888, 0.1855], ["O", "6h", 0.1801, 0.8199, 0.25], ["Br", "6h", 0.7856, 0.2144, 0.25], ["Br", "12i", 0.019, 0.2237, 0.9156], ["Br", "12i", 0.075, 0.4715, 0.1161]], "relaxed_in": "r²SCAN+rVV10", "starting_structure": "a calculated one from the Materials Project"}, "ground_state": {"method": "r²SCAN+rVV10", "program": "our DFT code", "energy_above_hull_meV_per_atom": 0, "magnetic_order": "none"}, "notes_on_the_results": {"notes": ["The highest energy at which Cs 5p holds most of the states is −7.90 eV, and the next band begins 1.60 eV above that.", "The remaining notes are on the crystal's structure and ground state.", "The ground state's band edges weren't searched for again with spin–orbit coupling, so its gap with that may be too wide."]}, "run_times": {"this_property": ["Our DFT code, r²SCAN+rVV10 single point with density of states (54 atoms, 3×3×3 k-mesh, 196-point k-mesh for the density of states): 3.8 min on 16 vCPUs (AMD EPYC)."]}}